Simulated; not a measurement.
{"material": "amorphous SiO₂/largely crystalline HfO₂ with an oxide layer of 75% Ca and 25% Zr", "family": "dipole layers between amorphous silica and largely crystalline hafnia", "design": {"dopant": "Ca", "codopant": "Zr", "share": 25}, "added_cations_1e14_per_cm2": {"Ca": 5.44, "Zr": 1.81}, "method": "Learned potentials made this structure. NEP89 quenched the two films, and PET-MAD relaxed them, and then, with every mass set to 25 u, melted the middle of the stack at 5000 K, held it at 3200 K for 4.5 ps, cooled it to 1400 K in 9 ps and then to 100 K, and relaxed it. r²SCAN at 500 eV (PAW, Γ point, dipole correction) then relaxed it for up to 12 steps, towards 0.12 eV/Å. Atoms tagged 0 stayed where the potentials put them, and those tagged 2 moved as one body. The undoped stacks' and crystalline oxides' values were calculated beforehand in the DFT code, with the same PAW files. A threshold shift is the vacuum step of a blank, which is the same stack with a layer of HfO₂, less this stack's.", "check_against_measurements": "This method missed its check: for six elements, differences between mean shifts were 0.32 V off, where 0.25 was allowed and predicting no change gives 0.44. That supports a large change's direction, and not its size. The other quantities are unchecked. No measured shift was compared for Ca. No measured shift was compared for Zr.", "limits": "There is no silicon channel, gate metal or fixed charge, and the layer was put at the interface by hand. The potentials have no explicit long-range electrostatics. PET-MAD's energies favour large dipoles more than r²SCAN's do, so it probably exaggerates differences between layers. The slab's free faces can set its gap. The melt's height is fixed by an assumed volume for each oxide, which the added thickness mostly repeats.", "note": "This is one small glass. Its step scatters from glass to glass by 0.6 to 1.2 V, depending on the layer, so only the mean of many is a prediction. A state's shares are as the DFT code divides it among the atoms, and another division would give other shares.", "zero_of_the_shifts": "The blank only adds HfO₂ to HfO₂, which should shift nothing, yet its vacuum step lies 0.26 ± 0.05 V from that of the stack with no layer, for an unknown cause. So the zero of these shifts is unsure by about that much, and those from the blank were mostly more negative than the measured ones.", "threshold_shift_of_all_cells_V": {"mean": -0.646, "standard_error": 0.07, "cells": 127, "mean_from_the_stack_with_no_layer": -0.382}, "r2SCAN": {"vacuum_step_hafnia_less_silica_eV": -0.562, "slab_gap_eV": 4.311, "highest_filled_state_shares": {"Si": 0.0, "O": 0.95, "Hf": 0.04, "Zr": 0.0, "Ca": 0.0}, "lowest_empty_state_shares": {"Si": 0.07, "O": 0.51, "Hf": 0.11, "Zr": 0.26, "Ca": 0.04}, "threshold_shift_V": -1.53, "largest_force_left_eV_per_angstrom": 0.045, "dopants": {"Ca": {"effective_coordination_number": 5.35, "oxygen_bond_angstrom": 2.398, "share_of_its_oxygens_on_Si": 0.35, "share_of_its_oxygens_on_Hf": 0.81}, "Zr": {"effective_coordination_number": 4.4, "oxygen_bond_angstrom": 2.004, "share_of_its_oxygens_on_Si": 0.67, "share_of_its_oxygens_on_Hf": 0.22}}, "Si_O_Si_bridges": 41, "oxygens_on_one_Si": 14, "O_O_bonds": 0}, "structure_from_the_learned_potentials": {"cell_angstrom": [10.5, 10.5, 29.0], "elements": "Si O Si Si Si O O O O Si O O Si O O O O O Si O O Si O O Si Si O Si O Si O O O O Si O O Si O Si O O O Si Si O Si Si Si O Si O O O Si O O O O O O O O Si O O O O O Si O O O Hf Hf Hf Hf Hf Hf O Hf O Hf O O O O O Hf Hf O O O O Hf O O O Hf O O O O O Hf O O O O Hf Hf Hf Hf O O O O O O O O Hf O Hf O O O Hf O O O O Hf O O O O Hf O Hf O O Hf O O Zr Ca O Ca O O O Ca O O Zr O Ca Ca Ca O O", "tags": "111101100011101111100011001001100010010001111001001111000110010000110111121221211111212122211222211112121211212212112211112112211122112222221222111111111111111111", "positions_angstrom": [[9.105, 8.427, 11.936], [6.752, 6.16, 13.052], [4.923, 8.743, 10.537], [2.461, 7.549, 9.619], [8.864, 7.868, 6.51], [10.311, 2.423, 12.216], [1.74, 6.723, 10.802], [5.533, 2.681, 6.847], [7.373, 4.471, 6.207], [2.384, 2.802, 9.063], [1.962, 0.612, 12.436], [9.293, 4.034, 10.391], [4.325, 4.39, 11.793], [10.433, 10.126, 8.738], [5.18, 10.307, 10.639], [9.11, 1.438, 9.966], [8.174, 8.386, 10.635], [3.438, 1.801, 9.831], [7.486, 7.542, 9.431], [9.747, 3.645, 5.558], [7.304, 3.575, 8.651], [9.928, 2.061, 5.938], [4.173, 5.796, 12.553], [10.115, 9.716, 11.715], [4.35, 5.27, 8.967], [6.373, 3.944, 7.357], [3.301, 8.779, 10.254], [0.784, 9.171, 7.726], [3.167, 4.187, 8.848], [1.112, 7.011, 12.261], [10.016, 7.084, 12.036], [6.188, 0.344, 5.828], [8.029, 0.079, 7.674], [1.421, 7.861, 8.411], [10.034, 2.624, 10.622], [2.064, 2.247, 7.599], [4.922, 0.519, 8.181], [6.418, 2.215, 12.048], [10.311, 8.581, 6.589], [8.949, 4.845, 6.34], [3.718, 6.763, 9.046], [0.121, 10.381, 14.176], [8.416, 8.574, 13.402], [8.444, 4.623, 9.177], [4.894, 1.095, 9.732], [1.906, 10.106, 7.042], [2.13, 1.106, 6.466], [5.929, 1.94, 16.315], [5.07, 1.144, 6.681], [5.334, 5.141, 7.698], [5.308, 6.843, 12.996], [5.305, 8.148, 11.998], [5.995, 2.077, 10.456], [7.698, 5.961, 9.692], [7.746, 10.481, 6.068], [3.649, 1.097, 5.882], [9.071, 6.394, 5.835], [5.021, 4.82, 10.377], [5.268, 3.323, 12.612], [9.815, 1.931, 7.567], [0.899, 1.515, 5.467], [6.022, 9.414, 18.752], [9.45, 4.824, 7.897], [9.256, 0.728, 8.506], [8.181, 7.773, 7.995], [7.981, 8.925, 5.628], [1.6, 6.22, 13.535], [7.705, 3.105, 12.537], [8.751, 1.072, 5.351], [0.834, 10.027, 12.75], [5.934, 8.026, 9.462], [1.018, 2.749, 9.939], [2.667, 3.576, 18.892], [6.963, 9.229, 23.22], [4.604, 9.56, 17.087], [8.713, 6.645, 22.121], [5.211, 1.393, 22.119], [5.079, 6.352, 16.297], [5.211, 6.642, 22.122], [1.848, 6.217, 19.899], [7.032, 0.522, 19.428], [5.326, 3.872, 19.628], [9.393, 8.828, 15.21], [8.68, 4.812, 15.21], [1.71, 0.024, 23.59], [8.198, 10.234, 15.524], [10.466, 5.236, 21.642], [6.847, 5.978, 17.606], [10.462, 9.232, 23.221], [1.711, 6.643, 22.126], [10.459, 10.485, 21.637], [1.669, 1.094, 20.033], [2.946, 6.476, 16.023], [3.46, 10.48, 21.635], [10.462, 3.979, 23.223], [6.963, 2.506, 21.831], [1.71, 2.83, 23.646], [8.576, 9.637, 18.82], [6.933, 5.122, 19.508], [4.541, 2.764, 16.686], [4.149, 5.374, 17.699], [8.713, 8.08, 23.648], [1.109, 9.153, 19.283], [5.211, 0.022, 23.592], [8.988, 5.425, 17.035], [10.463, 7.762, 21.831], [0.827, 8.351, 15.749], [8.766, 1.416, 20.021], [8.71, 0.022, 23.595], [2.875, 9.939, 19.642], [8.713, 1.394, 22.12], [3.462, 9.229, 23.219], [3.634, 5.355, 19.567], [1.712, 8.083, 23.649], [5.146, 1.149, 20.061], [8.604, 4.288, 18.689], [6.964, 10.479, 21.635], [3.461, 7.755, 21.833], [3.467, 0.563, 18.041], [8.186, 6.823, 19.73], [3.481, 8.455, 18.361], [4.303, 2.426, 18.675], [10.462, 2.513, 21.828], [10.349, 0.252, 19.256], [2.857, 3.754, 11.79], [6.963, 7.756, 21.832], [8.709, 5.271, 23.592], [7.469, 8.033, 18.258], [8.882, 7.52, 16.776], [6.023, 8.176, 16.543], [5.212, 2.83, 23.645], [3.458, 5.228, 21.639], [2.468, 7.796, 14.734], [5.296, 6.469, 20.028], [6.96, 5.23, 21.637], [3.461, 2.506, 21.832], [5.21, 5.271, 23.595], [3.461, 3.978, 23.222], [8.714, 2.83, 23.648], [1.709, 1.395, 22.117], [5.476, 0.465, 15.827], [5.212, 8.081, 23.646], [6.962, 3.977, 23.22], [1.712, 5.272, 23.602], [3.281, 9.454, 15.561], [1.727, 2.546, 12.866], [1.427, 7.372, 17.895], [1.84, 2.648, 14.77], [8.608, 1.422, 14.027], [5.506, 4.926, 15.106], [1.625, 8.56, 12.794], [4.734, 7.532, 14.354], [2.459, 4.253, 16.438], [6.47, 1.727, 17.881], [6.968, 2.612, 15.286], [7.106, 4.399, 14.077], [6.615, 0.845, 12.849], [6.248, 9.598, 14.178], [0.387, 4.224, 19.521], [1.678, 0.6, 15.982], [0.205, 0.947, 17.531], [0.414, 5.261, 17.401]]}, "structure_after_r2SCAN": {"cell_angstrom": [10.5, 10.5, 29.0], "elements": "Si O Si Si Si O O O O Si O O Si O O O O O Si O O Si O O Si Si O Si O Si O O O O Si O O Si O Si O O O Si Si O Si Si Si O Si O O O Si O O O O O O O O Si O O O O O Si O O O Hf Hf Hf Hf Hf Hf O Hf O Hf O O O O O Hf Hf O O O O Hf O O O Hf O O O O O Hf O O O O Hf Hf Hf Hf O O O O O O O O Hf O Hf O O O Hf O O O O Hf O O O O Hf O Hf O O Hf O O Zr Ca O Ca O O O Ca O O Zr O Ca Ca Ca O O", "tags": "111101100011101111100011001001100010010001111001001111000110010000110111121221211111212122211222211112121211212212112211112112211122112222221222111111111111111111", "positions_angstrom": [[9.088, 8.477, 11.911], [6.734, 6.25, 12.965], [4.909, 8.779, 10.461], [2.472, 7.571, 9.606], [8.864, 7.868, 6.51], [10.273, 2.443, 12.199], [1.78, 6.78, 10.824], [5.533, 2.681, 6.847], [7.373, 4.471, 6.207], [2.384, 2.802, 9.063], [1.94, 0.686, 12.358], [9.304, 4.06, 10.374], [4.295, 4.423, 11.788], [10.433, 10.126, 8.738], [5.205, 10.331, 10.629], [9.091, 1.452, 9.954], [8.134, 8.414, 10.624], [3.426, 1.794, 9.827], [7.469, 7.557, 9.422], [9.747, 3.645, 5.558], [7.304, 3.575, 8.651], [9.928, 2.061, 5.938], [4.144, 5.811, 12.574], [10.085, 9.769, 11.665], [4.35, 5.27, 8.967], [6.373, 3.944, 7.357], [3.297, 8.852, 10.141], [0.784, 9.171, 7.726], [3.167, 4.187, 8.848], [1.099, 7.082, 12.258], [10.013, 7.142, 11.97], [6.188, 0.344, 5.828], [8.029, 0.079, 7.674], [1.421, 7.861, 8.411], [10.021, 2.639, 10.602], [2.064, 2.247, 7.599], [4.922, 0.519, 8.181], [6.397, 2.281, 12.028], [10.311, 8.581, 6.589], [8.949, 4.845, 6.34], [3.718, 6.763, 9.046], [0.094, 10.497, 14.108], [8.426, 8.626, 13.386], [8.434, 4.639, 9.173], [4.892, 1.114, 9.729], [1.906, 10.106, 7.042], [2.13, 1.106, 6.466], [5.89, 2.108, 16.249], [5.07, 1.144, 6.681], [5.334, 5.141, 7.698], [5.271, 6.895, 12.95], [5.221, 8.147, 11.906], [5.974, 2.122, 10.434], [7.676, 5.974, 9.681], [7.746, 10.481, 6.068], [3.649, 1.097, 5.882], [9.071, 6.394, 5.835], [5.019, 4.85, 10.384], [5.218, 3.342, 12.603], [9.815, 1.931, 7.567], [0.899, 1.515, 5.467], [5.956, 9.616, 18.681], [9.45, 4.824, 7.897], [9.256, 0.728, 8.506], [8.181, 7.773, 7.995], [7.981, 8.925, 5.628], [1.568, 6.313, 13.552], [7.672, 3.204, 12.477], [8.751, 1.072, 5.351], [0.802, 10.114, 12.691], [5.927, 8.063, 9.392], [1.008, 2.753, 9.927], [2.594, 3.774, 18.802], [6.877, 9.466, 23.14], [4.552, 9.733, 17.048], [8.627, 6.881, 22.041], [5.125, 1.63, 22.038], [5.07, 6.488, 16.242], [5.125, 6.879, 22.042], [1.777, 6.417, 19.809], [6.953, 0.723, 19.374], [5.254, 4.062, 19.583], [9.379, 8.964, 15.181], [8.662, 4.976, 15.155], [1.624, 0.26, 23.509], [8.168, 10.354, 15.468], [10.38, 5.473, 21.561], [6.808, 6.163, 17.549], [10.376, 9.468, 23.14], [1.625, 6.88, 22.045], [10.372, 10.722, 21.556], [1.582, 1.326, 19.938], [2.927, 6.65, 16.003], [3.374, 10.717, 21.554], [10.376, 4.216, 23.142], [6.877, 2.743, 21.75], [1.623, 3.066, 23.566], [8.497, 9.829, 18.778], [6.856, 5.308, 19.457], [4.497, 2.933, 16.579], [4.137, 5.486, 17.625], [8.627, 8.317, 23.568], [1.031, 9.365, 19.25], [5.125, 0.258, 23.511], [8.93, 5.599, 16.99], [10.377, 7.998, 21.75], [0.827, 8.529, 15.712], [8.684, 1.636, 19.936], [8.624, 0.259, 23.515], [2.788, 10.184, 19.576], [8.627, 1.63, 22.04], [3.376, 9.466, 23.139], [3.565, 5.552, 19.488], [1.626, 8.32, 23.569], [5.05, 1.356, 19.97], [8.545, 4.494, 18.652], [6.878, 10.716, 21.555], [3.375, 7.992, 21.753], [3.395, 0.769, 17.941], [8.11, 7.029, 19.682], [3.387, 8.675, 18.309], [4.242, 2.643, 18.571], [10.375, 2.75, 21.747], [10.255, 0.449, 19.185], [2.82, 3.805, 11.734], [6.877, 7.993, 21.751], [8.623, 5.508, 23.512], [7.402, 8.229, 18.213], [8.854, 7.691, 16.748], [5.964, 8.348, 16.482], [5.126, 3.066, 23.564], [3.372, 5.465, 21.559], [2.458, 7.946, 14.702], [5.223, 6.68, 19.93], [6.873, 5.467, 21.556], [3.375, 2.743, 21.751], [5.124, 5.507, 23.514], [3.374, 4.214, 23.142], [8.627, 3.067, 23.568], [1.623, 1.632, 22.037], [5.457, 0.623, 15.787], [5.126, 8.317, 23.565], [6.876, 4.214, 23.14], [1.626, 5.509, 23.521], [3.295, 9.606, 15.462], [1.695, 2.61, 12.834], [1.333, 7.589, 17.868], [1.777, 2.748, 14.73], [8.6, 1.538, 13.995], [5.532, 5.076, 15.052], [1.591, 8.646, 12.756], [4.717, 7.627, 14.292], [2.36, 4.448, 16.363], [6.427, 1.94, 17.816], [6.953, 2.745, 15.221], [7.114, 4.518, 14.021], [6.623, 0.919, 12.829], [6.205, 9.699, 14.191], [0.318, 4.433, 19.486], [1.663, 0.728, 15.964], [0.119, 1.061, 17.428], [0.351, 5.455, 17.341]]}, "run_times": ["melt and quench of 2 cells with the learned potential PET-MAD, 64 runs (162 atoms): 1,955 to 5,903 s each on 4 vCPUs (AMD EPYC, Intel Xeon).", "r²SCAN relaxation, 127 runs (162 atoms): 81 to 926 s each on 16 vCPUs (AMD EPYC, Intel Xeon).", "HSE06 single point, 4 runs (162 atoms): 489 to 983 s each on 16 vCPUs (AMD EPYC, Intel Xeon)."]}